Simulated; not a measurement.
{"formula": "MgFe2(PO4)2(OH)2·8H2O", "space_group": "P-1", "property": "magnetocrystalline anisotropy and orbital moments", "method": {"name": "r²SCAN with spin–orbit coupling, in the projected form, by second variation, without the spins' canting", "program": "dft", "known_error": "On insulators with first-row d³ or high-spin d⁵ ions in our tests, it missed the measured anisotropy by up to 0.35 meV per magnetic atom. On eight of those in the DFT code, second variation missed by up to 0.13 meV, which was half of that crystal's measured value, and gave the wrong sign for one with a tiny anisotropy. r²SCAN has no unique form for spins that can tilt. On 60 random magnets with small cells, in the DFT code but with older PAW data and coarser k-meshes, the spin–orbit part in its multicollinear form, which we trust less, differed from the projected form's by a median of 21%, and had the other sign for 6."}, "notes": ["The anisotropy is for 0 K, and includes the dipolar energy. We haven't tested the orbital moments against measurements.", "The remaining notes are on the crystal's structure and ground state.", "In our tests on oxides, the gap in r²SCAN with a U missed measured ones by 0.5 eV on average, and was about as often too wide as too narrow.", "r²SCAN+U can choose the wrong magnetic order, or give one to a crystal that really has none."], "structure": {"cell": {"a": 5.361, "b": 7.236, "c": 10.196, "alpha": 73.61, "beta": 78.71, "gamma": 68.05}, "sites": [["Mg", "1a", 0, 0, 0], ["Fe", "1f", 0.5, 0, 0.5], ["Fe", "1g", 0, 0.5, 0.5], ["H", "2i", 0.0861, 0.5972, 0.0919], ["H", "2i", 0.0859, 0.3102, 0.3137], ["H", "2i", 0.179, 0.5072, 0.7315], ["H", "2i", 0.2212, 0.6173, 0.9416], ["H", "2i", 0.3586, 0.9603, 0.7971], ["H", "2i", 0.4233, 0.6491, 0.1859], ["H", "2i", 0.4745, 0.9856, 0.1196], ["H", "2i", 0.4774, 0.4276, 0.2749], ["H", "2i", 0.4848, 0.6735, 0.4833], ["P", "2i", 0.0911, 0.93, 0.327], ["O", "2i", 0.0001, 0.5386, 0.6994], ["O", "2i", 0.077, 0.6902, 0.0022], ["O", "2i", 0.1675, 0.7163, 0.4263], ["O", "2i", 0.1829, 0.9059, 0.1786], ["O", "2i", 0.216, 0.9564, 0.657], ["O", "2i", 0.241, 0.0541, 0.3611], ["O", "2i", 0.3668, 0.2988, 0.4922], ["O", "2i", 0.3669, 0.9747, 0.8885], ["O", "2i", 0.4415, 0.4895, 0.8003]], "relaxed_in": "r²SCAN+U (U = 2.5 eV on Fe)", "starting_structure": "a measured one from the Crystallography Open Database"}, "values": {"anisotropy_constant_MJ_per_m3": 0.044, "anisotropy_energy_meV_per_magnetic_atom": 0.048, "easy_axis": "[1 0.31 0.24]", "hard_axis": "[1 −0.53 −0.40]", "direction_is_clear_of_the_known_error": false, "orbital_moments_μB": {"spins along [1 0.31 0.24]": {"Fe1": 0.014, "Fe2": 0.015}, "spins along [−0.27 1 −0.62]": {"Fe1": 0.015, "Fe2": 0.014}}}, "ground_state": {"method": "r²SCAN+U", "program": "dft", "energy_above_hull_meV_per_atom": 0, "magnetic_order": "antiferromagnetic"}, "notes_on_the_results": {"notes": ["In the calculated order, spins are opposed in all of the Fe1–Fe2 pairs at 3.61 Å. An element's sites are numbered as they come in the structure. The real crystal's pattern can be another.", "Spin–orbit coupling is added to the collinear state by second variation. In r²SCAN the spin moments within atomic spheres are Fe1 ±3.96, Fe2 ±3.94, O1 ±0.03, O3 ±0.09, O5 ±0.07, O6 ±0.08 μB. This calculation leaves out the U, so its moments and gap differ from the ground state's. Without spin–orbit coupling, and on a rough k-mesh, the gap is about 1.8 eV.", "The easiest direction comes out as [1 0.31 0.24]. Spins along [−0.27 1 −0.62] cost 0.048 meV per magnetic atom more, and along [1 −0.53 −0.40], the hardest, 0.092. The barrier between the first two is K = 0.044 MJ/m³. K is less than semilocal functionals usually miss by in an insulator, so which direction is easier isn't settled.", "In meV per magnetic atom, the energy along [−0.27 1 −0.62] less that along [1 0.31 0.24] is made of +0.0230 from spin–orbit coupling in second variation and +0.0252 from the dipolar fields between the atoms (without a sample's shape). Half the change in each element's spin–orbit energy is Mg +0.0000, Fe +0.0124, H +0.0001, P −0.0006, O +0.0111. That splits what two elements cause together equally between them, and would add up to the first part if second order were exact.", "Orbital moments are means over a site's atoms, projected on orthogonalised (Löwdin) atomic orbitals, in second variation, and positive where parallel to the atom's spin.", "The dipolar part is summed over the spin density of the run without spin–orbit coupling. It leaves out each atom's field on itself, taking an atom to be all the points that lie nearest to it. With touching spheres as the atoms, it would be +0.0244 meV per magnetic atom, in place of +0.0252.", "In its projected form, r²SCAN sees the spin density only along the direction that is being tested, so a tilt of the spins away from that direction has no exchange field. Symmetry lets the spins cant when they lie along some of these directions. The projected form leaves out the energy of that canting, which can exceed the whole anisotropy, and reverse its sign. Second variation in the multicollinear form, which includes canting but can also give an ion a false anisotropy, above all one of spin ½, would make the whole energy along [−0.27 1 −0.62] less that along [1 0.31 0.24] +0.109 meV per magnetic atom, in place of +0.048.", "The finest k-mesh has 144 points, with a smearing of 0.05 eV. The directions are compared by their free energies at that smearing. The PAW data and the cutoff, of 594 eV, are the defaults of the DFT code."]}, "run_times": {"this_property": ["r²SCAN single point (82 atoms, 18 k-points, spin-polarised): 24 s on 8 vCPUs (Intel Xeon).", "NumPy and SciPy, dipolar sum over the spin density: 48 s on 8 vCPUs (Intel Xeon).", "r²SCAN single point with force-theorem magnetic anisotropy, continued from the converged state, 3 runs (82 atoms, 18 k-points, spin-polarised): from 1.8 min to 8.8 min (144-point k-mesh for the non-self-consistent bands) on 8 vCPUs (Intel Xeon), summing to 16 min.", "Together these used 2.3 vCPU-hours."]}}